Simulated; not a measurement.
{"title": "A matched pair for the selective deposition of Mo: Mo(MeCp)(CO)₂(NO), with no inhibitor, on oxidised Mo and on SiO₂", "precursor": "Mo(MeCp)(CO)₂(NO) [dicarbonyl(methylcyclopentadienyl)(nitrosyl)molybdenum]", "co-reactant": "H₂ [hydrogen]", "series": ["Selective deposition: Mo(MeCp)(CO)₂(NO) [dicarbonyl(methylcyclopentadienyl)(nitrosyl)molybdenum], with no inhibitor, on two surfaces. The first is each member in turn, and the second is amorphous SiO₂ with 4.1 OH per nm²", "Selective deposition: each precursor, with no inhibitor, on two surfaces. The first is amorphous MoO₃ with 4.1 OH per nm² (a model of molybdenum's native oxide), and the second is amorphous SiO₂ with 4.1 OH per nm²"], "method": "Plane-wave PAW DFT, on periodic slabs. Learned potentials quenched any glass and proposed the poses and paths, and r²SCAN+rVV10 refined the lowest, so it gives the structures, bond lengths and charges. The other functionals' energies are single points on those structures, with hybrids only where the slab has a gap. A lower pose or path may exist, and only a few sorts of first reaction were searched.", "known_errors": "Such calculations failed our test of whether they predict a measured selectivity. A kinetic rule, which we fixed beforehand, turned their energies into a call of growth on one surface, on the other, or with no selectivity. It was right for 22 of 50 published cases (44%), where always saying “no selectivity” is right for 25. Of the 25 selective cases it got 6 and had 3 backwards, and it called 9 of the other 25 selective. Where all the functionals agreed it was right for 19 of 38. On 24 further cases it got 11, as does that same guess. This tests the slabs, the energies and that rule together, and says nothing of any one energy's accuracy. The simpler comparisons of rates that are given here weren't tested themselves, and neither they nor the methods' agreement should be read as a forecast of whether or where a film grows. Each surface is one small, ideal patch, which is taken to stay as it is. A rate is that of the most reactive site that was found, however scarce, so a face with few such sites can seem as reactive as one with many. Steps, grain boundaries, dirt, later reactions, the precursor's decomposition in the gas and the growth of nuclei are left out, so a ratio of first steps' rates isn't a film's selectivity. This method's transition states missed our check against measurements: r²SCAN+rVV10 put 18 of 19, mostly of small molecules on silicon and metals, lower against the gas than experiments do, and was off by 0.38 eV on average (76% of their mean size, or 3.7 decades in a rate at 250 °C), and rev-vdW-DF2 by 0.30 eV (59%). A second check judged r²SCAN+rVV10's mean errors by pass marks that we fixed beforehand. Its measurements are mostly of small molecules, and its desorptions mostly of weakly bound ones, near 200 K. The 55 free-energy barriers to desorption from metals were 22% off, mostly too high, which passes, but is no better than guessing one value for all (rev-vdW-DF2 was 30% off, mostly too low, and misses). Without Au and Ag r²SCAN+rVV10's error is 32%, which would miss. The 31 on bare oxides and graphite were 18% off, which passes (rev-vdW-DF2 was 29% off, and misses). The 20 prefactors of desorption were 1.5 decades off, mostly too high, which only just passes, but is no better than guessing one value for all. The 16 free-energy barriers to a first reaction on metals were 26% off, mostly too low, which misses (rev-vdW-DF2 was 26% off, mostly too low, and misses). The 14 free-energy barriers to a layer's decomposition on metals were 51% off, mostly too high, which misses, and is no better than guessing one value for all (rev-vdW-DF2 was 50% off, and misses). The worst was four times too high, in a perfect layer that left its fragments no free site, and 3 more layers gave no value. The 10 chances that a precursor reacts at a collision were 4.2 decades off, too high in 8, which misses, and is no better than guessing one value for all (rev-vdW-DF2 was 4.0 decades off, too high in 8, and misses). About half of those references are our estimates from the dose that saturates a face, whereas the calculation is for its best site. The 12 chances that H₂ or CH₄ reacts at a collision with a metal were 1.6 decades off, too high in 12, which passes (rev-vdW-DF2 was 1.0 decades off, too high in 10, and passes). The 43 full layers' densities were 27% off, which misses. On metals the outcome was right for 42 of 43 molecules that react on heating, and 18 of 27 that leave whole, which misses. Another 5 of its slowest cases hadn't ended. No rate was checked for a precursor of Mo, Ru or Hf, on a native oxide, or for any precursor on a layer. The SiO₂ slab isn't in its lowest form. The values here count from the slab as it was prepared, unless they say otherwise.", "definitions": "Energies are electronic ones, in eV, with no zero-point term. A binding energy, a top and a reaction energy count from the surface and the molecule apart, and are negative where they lie lower. A reaction's top is its highest saddle, or what stands in for one, and its products may lie higher still. Its barrier is that top above the whole molecule's bound state, as it's given. No barrier was searched between that state and the gas or a path's start, so the desorption barrier is taken as the binding's size. A reaction's values are those of the site where its path was followed, and its product may lie lower at another. A table of the fastest reaction's rates takes each method's own fastest at each temperature. A star marks what is bound to the surface, and ·H a molecule or ligand that has taken up a hydrogen.", "rates": {"about": "Rates are by transition-state theory, from each named method's energies on r²SCAN+rVV10's structures, with a value for each temperature. The spread is the range of the methods' logarithms. rev-vdW-DF2 and optB88-vdW are close kin, so their agreement shows little. Gases are ideal, with their translation, rigid rotation, symmetry number and spin. Calculated vibrations are r²SCAN+rVV10's harmonic ones, of the whole molecule and of the surface's light atoms that it engages. A small imaginary one counts as real, and any under 50 cm⁻¹ is raised to that. Estimated vibrations come from a rule of ours, which turns a gas's rigid motions into soft vibrations and is fitted to calculated ones, so their prefactors are only typical ones. On 919 calculated states, most of them outside that fit, it misses the free energy's thermal part by 12% on average (about 13-fold in a rate at 280 °C), and by far more with bulky ligands, so it's shifted to match a like calculated state where there is one. Where H₂ meets a precursor's fragment, the estimate for a top or an added product is instead the median of the like calculated ones, which misses those by 7% on average. Every site is taken to cover 0.2 nm², to match the calculated one, to ignore its neighbours and to trap each molecule that strikes it while it's empty. Desorption follows from that by detailed balance. “At once” marks a constant over kT/h, about 10¹³ s⁻¹, where this theory fails and no spread is given. A reaction's rate is how fast an unreacted site is converted for good, if that were its only reaction. A product can fall back until its by-product leaves, or until a further step uses it up, which is assumed to take a second. Only the time that a site spends unreacted is counted, so a rate can exceed that step's. The rate includes the wait for a molecule, so it can't exceed the collisions, and methods that all reach that limit may still differ on the barrier. Tunnelling, other conformers and a weakly bound molecule's free gliding are left out, so the spread isn't the whole error. These are single steps on an ideal face, and not rates of growth.", "celsius": [150, 250, 350], "pressures_Pa": {"precursor": 10, "co-reactant": 100}}, "surfaces": {"oxidised Mo": {"is": "amorphous MoO₃ with 4.1 OH per nm² (a model of molybdenum's native oxide)", "note": "This is one patch of 1.5 nm² of one glass, whose sites differ from each other and from other patches'. It has a hollow about 5 Å deep. All of its Mo is Mo(VI), where a real native oxide has lower oxides and the metal beneath it, which can take or give electrons.", "slab's_band_edges_from_the_vacuum_eV": {"r²SCAN+rVV10": {"highest_filled": -8.36, "lowest_empty": -6.07}, "HSE06-D3(BJ)": {"highest_filled": -9.15, "lowest_empty": -5.84}}}, "SiO₂": {"is": "amorphous SiO₂ with 4.1 OH per nm²", "note": "This is one patch of 1.5 nm² of one glass, whose sites differ from each other and from other patches'. It has strained small rings, and hollows about 5 Å deep.", "slab's_band_edges_from_the_vacuum_eV": {"r²SCAN+rVV10": {"highest_filled": -8.15, "lowest_empty": -1.93}, "HSE06-D3(BJ)": {"highest_filled": -9.09, "lowest_empty": -1.75}}}}, "precursor_on_the_clean_surfaces": {"oxidised Mo": {"cell": "1.46 nm², 105 atoms before the gas, 1×1 k-points and 540 eV", "doubts": ["Some of these results are doubtful; see the notes after them."], "whole_molecule": {"held_by": "1 bond between its Mo and the face's O", "shortest_distances_Å": {"its Mo to the face's O": 2.26}, "bader_charge_of_the_bound_molecule_e": 0.97, "binding_energy_eV": {"r²SCAN+rVV10": -1.24, "rev-vdW-DF2": -0.95, "optB88-vdW": -1.34, "HSE06-D3(BJ)": -1.23, "spread": "0.39 eV (31%)"}, "vibrations": "calculated", "desorption": {"log10_prefactor_per_second_at_250_C": 17.5, "log10_rate_constant_per_second": {"r²SCAN+rVV10": [4.2, 6.7, 8.4], "rev-vdW-DF2": [7.5, 9.5, 10.7], "optB88-vdW": [3.0, 5.8, 7.6], "HSE06-D3(BJ)": [4.2, 6.8, 8.5], "spread": [4.5, 3.7, 3.1]}}}, "fastest_reaction_by_r²SCAN+rVV10_at_250_C": {"equation": "Mo(MeCp)(CO)₂(NO) → Mo(MeCp)(CO)(NO)* + CO", "doubts": ["Its top is the highest structure on the lowest way through all that DFT's search calculated, and may be no true saddle.", "Some of these results are doubtful; see the notes after them."], "sort": "loss of its CO to the gas", "lengths_at_its_top_Å": {"Mo–C, parting": 2.69, "Mo–O, forming": 1.97}, "barrier_eV": {"r²SCAN+rVV10": 1.0, "rev-vdW-DF2": 0.84, "optB88-vdW": 0.82, "HSE06-D3(BJ)": 1.15, "spread": "0.33 eV (33%)"}, "top_eV": {"r²SCAN+rVV10": -0.24, "rev-vdW-DF2": -0.12, "optB88-vdW": -0.52, "HSE06-D3(BJ)": -0.08, "spread": "0.44 eV (183%)"}, "reaction_energy_with_the_by_product_in_the_gas_eV": {"r²SCAN+rVV10": -0.56, "rev-vdW-DF2": -0.56, "optB88-vdW": -0.87, "HSE06-D3(BJ)": -0.46, "spread": "0.41 eV (73%)"}, "desorption_barrier_of_the_by_product_eV": {"r²SCAN+rVV10": 0.2, "rev-vdW-DF2": 0.15, "optB88-vdW": 0.23, "HSE06-D3(BJ)": 0.21, "spread": "0.08 eV (40%)"}, "vibrations": "calculated", "log10_prefactor_per_second_at_250_C": 12.6, "notes_on_the_results": {"doubts": ["An approximate top stands in for its transition state, so its rate is rough."]}}, "log10_rate_of_the_fastest_reaction_per_site_per_second": {"r²SCAN+rVV10": [0.6, 0.6, 0.3], "rev-vdW-DF2": [-0.5, -0.6, -0.7], "optB88-vdW": [3.0, 3.2, 2.6], "HSE06-D3(BJ)": [-1.2, -1.0, -0.9], "spread": [4.2, 4.2, 3.5]}, "other_reactions": [{"equation": "O–H* + Mo(MeCp)(CO)₂(NO) → O–Mo(CO)₂(NO)* + MeCpH (one of its paths)", "doubts": ["Some of these results are doubtful; see the notes after them."], "r²SCAN+rVV10": {"top_eV": 0.06, "reaction_energy_with_the_by_product_in_the_gas_eV": -0.13}, "notes_on_the_results": {"doubts": ["Another proposed path, which might be lower, came to nothing in DFT.", "The total spin changes on its way, and that crossing wasn't calculated."]}}, {"equation": "O–H* + Mo(MeCp)(CO)₂(NO) → O–Mo(CO)₂(NO)* + MeCpH (one of its paths)", "doubts": ["Some of these results are doubtful; see the notes after them."], "r²SCAN+rVV10": {"top_eV": 0.13, "reaction_energy_with_the_by_product_in_the_gas_eV": -0.2}, "notes_on_the_results": {"doubts": ["Its saddle is that of one stage of the reaction, and wasn't joined to the reactants and the product, so a higher one may lie on the way."]}}, {"equation": "Mo(MeCp)(CO)₂(NO) → Mo(CO)₂(NO)* + MeCp*", "doubts": ["Some of these results are doubtful; see the notes after them."], "r²SCAN+rVV10": {"top_eV": 1.1, "reaction_energy_eV": -0.82}, "notes_on_the_results": {"doubts": ["Its saddle is very loose, or another motion's."]}}], "notes_on_the_results": {"doubts": ["In r²SCAN+rVV10 both the bound molecule and the face have gained spin, so an electron has probably moved between them, and the binding includes that.", "D3's coefficients for Mo switch near these structures, by a step of about 0.18 eV for each such atom, so HSE06-D3(BJ)'s values are less sure.", "The single point of the bound molecule has a force of 0.09 eV/Å, where the run that made its structure had 0.02."]}}, "SiO₂": {"cell": "1.45 nm², 101 atoms before the gas, 1×1 k-points and 540 eV", "doubts": ["Some of these results are doubtful; see the notes after them."], "whole_molecule": {"held_by": "2 hydrogen bonds between its O and the face's H", "shortest_distances_Å": {"its O to the face's H": 1.76}, "its_most_stretched_bond": "N–O, by 3%", "bader_charge_of_the_bound_molecule_e": 0.03, "binding_energy_eV": {"r²SCAN+rVV10": -1.17, "rev-vdW-DF2": -1.04, "optB88-vdW": -1.4, "HSE06-D3(BJ)": -1.32, "ωB97M-V": -1.34, "spread": "0.36 eV (31%)"}, "vibrations": "calculated", "desorption": {"log10_prefactor_per_second_at_250_C": 19.3, "log10_rate_constant_per_second": {"r²SCAN+rVV10": [6.5, 9.0, 10.6], "rev-vdW-DF2": [8.1, 10.2, 11.7], "optB88-vdW": [3.7, 6.7, 8.7], "HSE06-D3(BJ)": [4.7, 7.5], "ωB97M-V": [4.5, 7.3, 9.2]}}}, "fastest_reaction_by_r²SCAN+rVV10_at_250_C": {"equation": "O–H* + Mo(MeCp)(CO)₂(NO) → O–Mo(CO)₂(NO)* + MeCpH", "sort": "exchange of its MeCp with the face's O–H", "lengths_at_its_top_Å": {"O–H, parting": 0.98, "H–C, forming": 1.93, "Mo–O, forming": 2.52}, "barrier_eV": {"r²SCAN+rVV10": 1.79, "rev-vdW-DF2": 1.82, "optB88-vdW": 1.83, "HSE06-D3(BJ)": 1.87, "ωB97M-V": 2.08, "spread": "0.29 eV (16%)"}, "top_eV": {"r²SCAN+rVV10": 0.62, "rev-vdW-DF2": 0.78, "optB88-vdW": 0.43, "HSE06-D3(BJ)": 0.54, "ωB97M-V": 0.74, "spread": "0.35 eV (56%)"}, "reaction_energy_with_the_by_product_in_the_gas_eV": {"r²SCAN+rVV10": 0.56, "rev-vdW-DF2": 0.67, "optB88-vdW": 0.36, "HSE06-D3(BJ)": 0.55, "ωB97M-V": 0.63, "spread": "0.31 eV (55%)"}, "desorption_barrier_of_the_by_product_eV": {"r²SCAN+rVV10": 1.0, "rev-vdW-DF2": 0.9, "optB88-vdW": 1.02, "HSE06-D3(BJ)": 0.94, "ωB97M-V": 1.04, "spread": "0.14 eV (14%)"}, "vibrations": "calculated", "log10_prefactor_per_second_at_250_C": 14.2}, "log10_rate_of_the_fastest_reaction_per_site_per_second": {"r²SCAN+rVV10": [-9.2, -7.7, -6.6], "rev-vdW-DF2": [-11.1, -9.2, -7.9], "optB88-vdW": [-7.5, -5.8, -5.0], "HSE06-D3(BJ)": [-8.4, -6.9, -6.0], "ωB97M-V": [-8.6, -7.2, -6.3], "spread": [3.6, 3.4, 2.9]}, "other_reactions": [{"equation": "Mo(MeCp)(CO)₂(NO) → Mo(MeCp)(CO)(NO)* + CO", "doubts": ["Some of these results are doubtful; see the notes after them."], "r²SCAN+rVV10": {"top_eV": 0.8, "reaction_energy_with_the_by_product_in_the_gas_eV": 0.7}, "notes_on_the_results": {"doubts": ["Another proposed path, which might be lower, came to nothing in DFT."]}}], "notes_on_the_results": {"doubts": ["D3's coefficients for Mo switch near these structures, by a step of about 0.09 eV for each such atom, so HSE06-D3(BJ)'s values are less sure."]}}}, "co_reactant_on_the_clean_surface": {"oxidised Mo": {"cell": "1.46 nm², 105 atoms before the gas, 1×1 k-points and 540 eV", "doubts": ["Some of these results are doubtful; see the notes after them."], "whole_molecule": {"held_by": "no bond or hydrogen bond, going by distances", "shortest_distances_Å": {"its H to the face's H": 2.06}, "bader_charge_of_the_bound_molecule_e": 0.01, "binding_energy_eV": {"r²SCAN+rVV10": -0.12, "rev-vdW-DF2": -0.12, "optB88-vdW": -0.14, "HSE06-D3(BJ)": -0.16, "ωB97M-V": -0.12, "spread": "0.04 eV (33%)"}, "vibrations": "calculated", "desorption": {"log10_rate_constant_per_second": {"r²SCAN+rVV10": ["at once", "at once", "at once"], "rev-vdW-DF2": ["at once", "at once", "at once"], "optB88-vdW": [12.8, 12.9, 13.0], "HSE06-D3(BJ)": [12.6, 12.7, 12.8], "ωB97M-V": ["at once", "at once", 13.1]}}}, "fastest_reaction_by_r²SCAN+rVV10_at_250_C": {"equation": "OH* + H₂ → H* + H₂O", "doubts": ["Its top is the highest structure on the lowest way through all that DFT's search calculated, and may be no true saddle.", "Some of these results are doubtful; see the notes after them."], "sort": "condensation of its H–H with the face's O–H group", "lengths_at_its_top_Å": {"H–H, parting": 1.04, "H–O, forming": 1.22, "Mo–H, forming": 2.0}, "barrier_eV": {"r²SCAN+rVV10": 1.15, "rev-vdW-DF2": 1.14, "optB88-vdW": 1.17, "HSE06-D3(BJ)": 1.1, "ωB97M-V": 1.41, "spread": "0.31 eV (27%)"}, "top_eV": {"r²SCAN+rVV10": 1.03, "rev-vdW-DF2": 1.02, "optB88-vdW": 1.03, "HSE06-D3(BJ)": 0.94, "ωB97M-V": 1.29, "spread": "0.35 eV (34%)"}, "reaction_energy_with_the_by_product_in_the_gas_eV": {"r²SCAN+rVV10": 1.98, "rev-vdW-DF2": 1.87, "optB88-vdW": 1.92, "HSE06-D3(BJ)": 1.58, "ωB97M-V": 1.69, "spread": "0.40 eV (20%)"}, "desorption_barrier_of_the_by_product_eV": {"r²SCAN+rVV10": 1.81, "rev-vdW-DF2": 1.64, "optB88-vdW": 1.67, "HSE06-D3(BJ)": 1.67, "ωB97M-V": 1.6, "spread": "0.21 eV (12%)"}, "vibrations": "calculated", "log10_prefactor_per_second_at_250_C": 10.7, "notes_on_the_results": {"doubts": ["An approximate top stands in for its transition state, so its rate is rough."]}}, "log10_rate_of_the_fastest_reaction_per_site_per_second": {"rev-vdW-DF2": [-14.7, -11.6, -8.6], "optB88-vdW": [-15.0, -12.1, -9.0], "HSE06-D3(BJ)": [-11.1, -8.8, -6.3], "ωB97M-V": [-13.1, -10.0, -7.5]}, "other_reactions": [{"equation": "H₂ → H* + H*", "doubts": ["Some of these results are doubtful; see the notes after them."], "r²SCAN+rVV10": {"top_eV": 1.52, "reaction_energy_eV": 1.02}, "notes_on_the_results": {"doubts": ["At 250 °C its product mostly falls back.", "Its reaction energy is that of a lower form of the product, to which no way was calculated."]}}], "notes_on_the_results": {"doubts": ["D3's coefficients for Mo switch near these structures, by a step of about 0.18 eV for each such atom, so HSE06-D3(BJ)'s values are less sure."]}}}, "co_reactant_on_what_the_precursor_leaves_at_250_C": {"oxidised Mo": {"the_fragment": "It's the product of Mo(MeCp)(CO)₂(NO) → Mo(MeCp)(CO)(NO)* + CO. The fragment is taken as given. By r²SCAN+rVV10 at 250 °C and 10 Pa it forms at 10^0.6 s⁻¹ for each site. That first reaction has doubts of its own. An atom that is called the face's may be the fragment's.", "cell": "1.46 nm², 123 atoms before the gas, 1×1 k-points and 540 eV", "doubts": ["Some of these results are doubtful; see the notes after them."], "whole_molecule": {"held_by": "no bond or hydrogen bond, going by distances", "shortest_distances_Å": {"its H to the face's Mo": 3.17}, "bader_charge_of_the_bound_molecule_e": 0.0, "binding_energy_eV": {"r²SCAN+rVV10": -0.07, "rev-vdW-DF2": -0.01, "optB88-vdW": -0.06, "HSE06-D3(BJ)": -0.06, "spread": "0.06 eV"}, "vibrations": "calculated", "desorption": {"log10_rate_constant_per_second": {"r²SCAN+rVV10": ["at once", "at once", "at once"], "rev-vdW-DF2": ["at once", "at once", "at once"], "optB88-vdW": ["at once", "at once", "at once"], "HSE06-D3(BJ)": ["at once", "at once", "at once"]}}}, "fastest_reaction_by_r²SCAN+rVV10_at_250_C": {"equation": "Mo(MeCp)(CO)(NO)* + H₂ → MoH(MeCp)(CO)(NO)* + H*, with that H on an atom that held the fragment", "doubts": ["Some of these results are doubtful; see the notes after them."], "sort": "scission of its H–H bond across the fragment's bond to the face", "lengths_at_its_top_Å": {"H–H, parting": 1.04, "H–O, forming": 1.22, "Mo–H, forming": 1.86}, "bader_charge_of_the_gas's_atoms_at_its_end_e": 0.56, "barrier_eV": {"rev-vdW-DF2": 1.29, "optB88-vdW": 1.36, "HSE06-D3(BJ)": 0.93}, "top_eV": {"r²SCAN+rVV10": 1.0, "rev-vdW-DF2": 1.28, "optB88-vdW": 1.3, "HSE06-D3(BJ)": 0.87, "spread": "0.43 eV (43%)"}, "reaction_energy_eV": {"r²SCAN+rVV10": -0.5, "rev-vdW-DF2": -0.06, "optB88-vdW": -0.03, "HSE06-D3(BJ)": -0.81, "spread": "0.78 eV (156%)"}, "vibrations": "calculated and estimated", "log10_prefactor_per_second_at_250_C": 11.1, "notes_on_the_results": {"doubts": ["A constrained structure stands in for its transition state, so its rate is rough."]}}, "log10_rate_of_the_fastest_reaction_per_site_per_second": {"r²SCAN+rVV10": [-6.7, -6.1], "rev-vdW-DF2": [-12.2, -9.0, -6.3], "optB88-vdW": [-12.4, -10.7, -9.0], "HSE06-D3(BJ)": [-7.3, -5.3, -4.0]}, "other_reactions": [{"equation": "Mo(MeCp)(CO)(NO)* + H₂ → Mo(MeCp)(CO)(NO)(H₂), which leaves the face", "doubts": ["Some of these results are doubtful; see the notes after them."], "r²SCAN+rVV10": {"reaction_energy_with_the_by_product_in_the_gas_eV": 1.85}, "notes_on_the_results": {"doubts": ["It rises to its products, with no saddle.", "Another proposed path, which might be lower, came to nothing in DFT.", "The total spin changes on its way, and that crossing wasn't calculated."]}}, {"equation": "Mo(MeCp)(CO)(NO)* + H₂ → MoH(CO)(NO)* + MeCpH", "doubts": ["Some of these results are doubtful; see the notes after them."], "r²SCAN+rVV10": {"reaction_energy_with_the_by_product_in_the_gas_eV": 1.96}, "notes_on_the_results": {"doubts": ["Its top is a constrained structure, and no saddle."]}}], "notes_on_the_results": {"doubts": ["D3's coefficients for Mo switch near these structures, by a step of about 0.18 eV for each such atom, so HSE06-D3(BJ)'s values are less sure."]}}, "SiO₂": {"the_fragment": "It's the product of O–H* + Mo(MeCp)(CO)₂(NO) → O–Mo(CO)₂(NO)* + MeCpH. The fragment is taken as given. By r²SCAN+rVV10 at 250 °C and 10 Pa it forms at 10^-7.7 s⁻¹ for each site. An atom that is called the face's may be the fragment's.", "cell": "1.45 nm², 107 atoms before the gas, 1×1 k-points and 540 eV", "whole_molecule": {"held_by": "no bond or hydrogen bond, going by distances", "shortest_distances_Å": {"its H to the face's Mo": 2.08}, "its_most_stretched_bond": "H–H, by 4%", "bader_charge_of_the_bound_molecule_e": 0.01, "binding_energy_eV": {"r²SCAN+rVV10": -0.31, "rev-vdW-DF2": -0.26, "optB88-vdW": -0.26, "HSE06-D3(BJ)": -0.32, "ωB97M-V": -0.34, "spread": "0.08 eV (26%)"}, "vibrations": "calculated", "desorption": {"log10_prefactor_per_second_at_250_C": 14.9, "log10_rate_constant_per_second": {"r²SCAN+rVV10": [12.9, "at once"], "rev-vdW-DF2": ["at once", "at once", "at once"], "optB88-vdW": ["at once", "at once", "at once"], "HSE06-D3(BJ)": [12.4, 12.9, "at once"], "ωB97M-V": [12.1, 12.6, 13.0]}}}, "fastest_reaction_by_r²SCAN+rVV10_at_250_C": {"equation": "Mo(CO)₂(NO)* + H₂ → Mo(CO)(NO)(H₂)* + CO", "doubts": ["Some of these results are doubtful; see the notes after them."], "sort": "displacement of the fragment's CO", "lengths_at_its_top_Å": {"Mo–C, parting": 3.67, "Mo–H, forming": 1.73}, "barrier_eV": {"r²SCAN+rVV10": 1.64, "rev-vdW-DF2": 1.67, "optB88-vdW": 1.64, "HSE06-D3(BJ)": 1.52, "ωB97M-V": 1.22, "spread": "0.45 eV (27%)"}, "top_eV": {"r²SCAN+rVV10": 1.33, "rev-vdW-DF2": 1.42, "optB88-vdW": 1.38, "HSE06-D3(BJ)": 1.2, "ωB97M-V": 0.88, "spread": "0.54 eV (41%)"}, "reaction_energy_with_the_by_product_in_the_gas_eV": {"r²SCAN+rVV10": 1.46, "rev-vdW-DF2": 1.47, "optB88-vdW": 1.54, "HSE06-D3(BJ)": 1.33, "ωB97M-V": 1.03, "spread": "0.51 eV (35%)"}, "desorption_barrier_of_the_by_product_eV": {"r²SCAN+rVV10": 0.33, "rev-vdW-DF2": 0.28, "optB88-vdW": 0.38, "HSE06-D3(BJ)": 0.2, "ωB97M-V": 0.29, "spread": "0.18 eV (55%)"}, "vibrations": "calculated", "log10_prefactor_per_second_at_250_C": 13.2, "notes_on_the_results": {"doubts": ["Its saddle is very loose, or another motion's."]}}, "log10_rate_of_the_fastest_reaction_per_site_per_second": {"r²SCAN+rVV10": [-12.1, -6.8], "rev-vdW-DF2": [-13.1, -9.7, -7.5], "optB88-vdW": [-12.6, -7.2], "HSE06-D3(BJ)": [-10.6, -7.7, -5.8], "ωB97M-V": [-6.7, -4.6, -3.2]}, "other_reactions": [{"equation": "Mo(CO)₂(NO)* + H₂ → MoH(CO)₂(NO)* + H*, with that H on an atom that held the fragment", "r²SCAN+rVV10": {"top_eV": 0.67, "reaction_energy_eV": 0.55}, "notes_on_the_results": {"doubts": ["At 250 °C its product mostly falls back."]}}]}}, "comparison": {"about": "These are calculated steps on ideal slabs, and no forecast of whether or where a film grows, even where the methods agree. A rule that we built on such steps called 22 of 50 published cases of selective deposition rightly (44%), where always saying “no selectivity” gets 25. What follows comes from the same states as the rates above. The precursor's uptake is how often an empty site gains it for at least a second. Where the bound molecule stays that long, every collision is assumed to count, less any that a calculated saddle before that state turns back. Otherwise it's the collisions times the chance of its likeliest reaction that leaves its central atom there. It has a range where a product can fall back or carry that atom off, or where the whole molecule, if it ignored its neighbours, would fill most sites but leaves within a second, as the further step that uses that state up takes a second or no time. Where r²SCAN+rVV10 has a by-product leave within that second, its calculated exit is the further step, and gives no range.", "log10_of_the_precursor's_uptake_on_oxidised Mo_over_that_on_SiO₂": {"r²SCAN+rVV10": ["10.1 to 13.4", 8.2, 6.9], "rev-vdW-DF2": [10.6, 8.6, 7.2], "optB88-vdW": ["-0.3 to 10.8", 9.0, 7.6], "HSE06-D3(BJ)": [7.3, 6.0, 5.0], "spread": [10.9, 3.0, 2.6]}, "at_250_C": "By r²SCAN+rVV10, on oxidised Mo the precursor is taken up by reacting (Mo(MeCp)(CO)₂(NO) → Mo(MeCp)(CO)(NO)* + CO), at very roughly 10^1 s⁻¹. On oxidised Mo the top is approximate, so the rate is rough. On SiO₂ the precursor is taken up by reacting (O–H* + Mo(MeCp)(CO)₂(NO) → O–Mo(CO)₂(NO)* + MeCpH), at about 10^-8 s⁻¹. Its calculated uptake is at least tenfold faster on oxidised Mo by all 4 methods."}, "run_times": {"about": "Measured hours of all the calculations that this pair draws on, most of which other records share. A card is a GPU.", "programs": ["dft", "dft", "PET-MAD-S 1.6.0", "simple-dftd3 1.7"], "r²SCAN+rVV10": {"core_hours": 2039.1}, "rev-vdW-DF2": {"core_hours": 48.69}, "optB88-vdW": {"core_hours": 47.07}, "HSE06-D3(BJ)": {"core_hours": 193.76, "card_hours": 0.09}, "ωB97M-V": {"core_hours": 202.25, "card_hours": 0.2}, "searches, and other runs": {"core_hours": 432.97, "card_hours": 0.36}}}